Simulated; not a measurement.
{"formula": "C6H6AgNO2", "space_group": "P2_1/c", "property": "Bader charges", "method": {"name": "r²SCAN+rVV10, with Bader's analysis of the density", "program": "our DFT code", "known_error": "In our tests on over 100 crystals, our DFT code's and VASP's mean charges of an element differed by 0.01 e in the median, and by about 0.3 e at most, in perchlorates, where our DFT code's match a calculation with all the electrons."}, "notes": ["Sites are numbered by element in the order of the structure's list, and are given only where an element's atoms differ by 0.05 e or more.", "A Bader charge is not an oxidation state: in a salt it's usually smaller, and in an alloy it also counts how the atoms share the space.", "Our own script averages the atoms' charges, and gives any maximum of the density on a bond between two like atoms of a non-metal or metalloid to those atoms.", "The remaining notes are on the crystal's structure and ground state.", "r²SCAN+rVV10 puts Cu's and Ag's filled d levels too high, so such a compound's gap is typically 0.6 to 1.1 eV too narrow, and can close."], "caution": "The crystal's structure or ground state is in some doubt; see the notes after the results.", "structure": {"cell": {"a": 3.662, "b": 13.389, "c": 12.683, "beta": 95.4}, "sites": [["Ag", "4e", 0.0741, 0.124, 0.4298], ["C", "4e", 0.1575, 0.7191, 0.3971], ["C", "4e", 0.2027, 0.6109, 0.3715], ["C", "4e", 0.2281, 0.606, 0.8578], ["C", "4e", 0.2718, 0.7052, 0.8271], ["C", "4e", 0.4217, 0.7225, 0.7275], ["C", "4e", 0.4842, 0.1325, 0.8356], ["O", "4e", -0.0153, 0.2392, 0.0194], ["O", "4e", 0.466, 0.6919, 0.1921], ["N", "4e", 0.1898, 0.523, 0.8815], ["H", "4e", 0.0447, 0.5919, 0.2968], ["H", "4e", 0.1123, 0.5663, 0.4361], ["H", "4e", 0.2625, 0.596, 0.6321], ["H", "4e", 0.3322, 0.1557, 0.9012], ["H", "4e", 0.3296, 0.0777, 0.7858], ["H", "4e", 0.487, 0.594, 0.36]], "relaxed_in": "r²SCAN+rVV10", "starting_structure": "a measured one from the Crystallography Open Database"}, "values": {"mean_charges_e": {"Ag": 0.73, "C": 0.46, "O": -1.22, "N": -1.37, "H": 0.05}, "charges_of_unlike_sites_e": {"C1": 0.93, "C2": -0.04, "C3": 0.88, "C4": 0.08, "C5": 0.96, "C6": -0.07, "H1": 0.07, "H2": 0.02, "H3": 0.04, "H4": 0.08, "H5": 0.04, "H6": 0.07}, "mean_basin_volumes_Å3": {"Ag": 20.5, "C": 8.3, "O": 14.5, "N": 18.2, "H": 6.1}}, "ground_state": {"method": "r²SCAN+rVV10", "program": "our DFT code", "energy_above_hull_meV_per_atom": 277, "magnetic_order": "none"}, "notes_on_the_results": {"notes": ["The remaining notes are on the crystal's structure and ground state.", "Its volume ends 5% smaller than in the measured structure from which it began."]}, "run_times": {"this_property": ["Our DFT code, r²SCAN+rVV10 single point with Bader charges (64 atoms, 64 k-points): 38 s on 16 vCPUs (AMD EPYC)."]}}